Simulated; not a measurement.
{"material": "amorphous SiO₂/largely crystalline HfO₂ with an oxide layer of 75% Sn and 25% Ag", "family": "dipole layers between amorphous silica and largely crystalline hafnia", "design": {"dopant": "Sn", "codopant": "Ag", "share": 25}, "added_cations_1e14_per_cm2": {"Ag": 1.81, "Sn": 5.44}, "method": "Learned potentials made this structure. NEP89 quenched the two films, and PET-MAD relaxed them, and then, with every mass set to 25 u, melted the middle of the stack at 5000 K, held it at 3200 K for 4.5 ps, cooled it to 1400 K in 9 ps and then to 100 K, and relaxed it. r²SCAN at 500 eV (PAW, Γ point, dipole correction) then relaxed it for up to 12 steps, towards 0.12 eV/Å. Atoms tagged 0 stayed where the potentials put them, and those tagged 2 moved as one body. The undoped stacks' and crystalline oxides' values were calculated beforehand in the DFT code, with the same PAW files. A threshold shift is the vacuum step of a blank, which is the same stack with a layer of HfO₂, less this stack's.", "check_against_measurements": "This method missed its check: for six elements, differences between mean shifts were 0.32 V off, where 0.25 was allowed and predicting no change gives 0.44. That supports a large change's direction, and not its size. The other quantities are unchecked. No measured shift was compared for Ag. No measured shift was compared for Sn.", "limits": "There is no silicon channel, gate metal or fixed charge, and the layer was put at the interface by hand. The potentials have no explicit long-range electrostatics. PET-MAD's energies favour large dipoles more than r²SCAN's do, so it probably exaggerates differences between layers. The slab's free faces can set its gap. The melt's height is fixed by an assumed volume for each oxide, which the added thickness mostly repeats.", "note": "This is one small glass. Its step scatters from glass to glass by 0.6 to 1.2 V, depending on the layer, so only the mean of many is a prediction. A state's shares are as the DFT code divides it among the atoms, and another division would give other shares.", "zero_of_the_shifts": "The blank only adds HfO₂ to HfO₂, which should shift nothing, yet its vacuum step lies 0.26 ± 0.05 V from that of the stack with no layer, for an unknown cause. So the zero of these shifts is unsure by about that much, and those from the blank were mostly more negative than the measured ones. This layer's mean shift is negative from the blank and positive from the stack with no layer, so the calculation doesn't show which way it moves a threshold.", "threshold_shift_of_all_cells_V": {"mean": -0.268, "standard_error": 0.071, "cells": 116, "mean_from_the_stack_with_no_layer": 0.018}, "r2SCAN": {"vacuum_step_hafnia_less_silica_eV": -0.597, "slab_gap_eV": 1.501, "highest_filled_state_shares": {"O": 0.5, "Si": 0.0, "Hf": 0.02, "Ag": 0.47, "Sn": 0.01}, "lowest_empty_state_shares": {"O": 0.55, "Si": 0.05, "Hf": 0.0, "Ag": 0.01, "Sn": 0.38}, "threshold_shift_V": -0.419, "largest_force_left_eV_per_angstrom": 0.095, "dopants": {"Ag": {"effective_coordination_number": 3.84, "oxygen_bond_angstrom": 2.436, "share_of_its_oxygens_on_Si": 0.44, "share_of_its_oxygens_on_Hf": 0.56}, "Sn": {"effective_coordination_number": 4.66, "oxygen_bond_angstrom": 2.024, "share_of_its_oxygens_on_Si": 0.52, "share_of_its_oxygens_on_Hf": 0.48}}, "Si_O_Si_bridges": 39, "oxygens_on_one_Si": 19, "O_O_bonds": 0}, "structure_from_the_learned_potentials": {"cell_angstrom": [10.5, 10.5, 29.0], "elements": "O Si O O O Si Si Si Si O O Si O O O O Si O O O O O O Si O Si O O O O O Si O O O O Si O O Si O O Si O Si Si O O O Si Si Si Si O Si Si O Si O O O Si Si O O O O O O O O O O Hf O O O Hf Hf Hf O O O Hf O O O O Hf Hf Hf Hf O Hf Hf O O O O O Hf Hf O O O Hf Hf Hf O O O O O O O Hf O O O O O O O Hf O O Hf Hf Hf O O Hf O O O O Hf O O O O O O Hf O Ag Sn Sn O Ag Sn O Sn O O O O O Sn O O O O Sn O", "tags": "100111011111110000011000110101110111101010111000010100011101000001110001222211122121211111112122112221212221222211121112211212122111221122112212111111111111111111111", "positions_angstrom": [[3.303, 7.478, 18.778], [4.524, 10.298, 5.8], [1.972, 4.996, 6.346], [3.345, 10.458, 9.846], [2.69, 2.832, 14.155], [6.062, 0.211, 12.952], [3.104, 3.962, 6.916], [0.882, 6.712, 14.629], [5.868, 7.461, 9.921], [0.384, 7.892, 10.755], [0.56, 7.441, 13.206], [2.763, 1.235, 13.715], [4.674, 6.383, 9.629], [6.193, 5.64, 12.954], [4.598, 0.019, 7.438], [3.506, 0.895, 5.137], [0.924, 6.164, 6.812], [7.426, 4.479, 6.193], [9.435, 8.549, 8.51], [3.779, 0.238, 14.516], [1.376, 0.492, 13.981], [1.912, 10.171, 6.742], [0.801, 6.593, 8.381], [9.848, 1.529, 6.144], [8.962, 8.93, 12.035], [9.924, 7.611, 12.093], [3.828, 8.836, 5.576], [8.842, 6.332, 12.509], [4.62, 3.964, 6.249], [0.977, 7.302, 19.367], [1.63, 5.224, 14.346], [10.284, 7.414, 9.327], [3.237, 8.404, 8.095], [4.851, 10.096, 12.048], [6.395, 7.724, 11.412], [0.006, 3.025, 14.363], [4.08, 0.664, 11.098], [7.57, 10.186, 7.394], [7.532, 4.655, 10.869], [2.565, 8.672, 6.62], [3.057, 1.404, 12.094], [9.697, 3.078, 6.551], [7.668, 5.223, 12.451], [4.77, 4.154, 10.791], [4.693, 4.796, 9.288], [2.15, 1.126, 6.02], [9.974, 0.565, 7.458], [9.91, 5.659, 6.428], [6.497, 2.114, 6.78], [1.422, 3.644, 14.849], [7.138, 0.727, 6.21], [8.756, 10.455, 11.437], [8.919, 4.444, 6.899], [8.658, 4.427, 8.518], [4.135, 9.626, 8.723], [8.028, 5.504, 9.516], [5.455, 8.899, 9.317], [2.071, 8.647, 18.918], [6.092, 4.233, 8.396], [4.221, 7.62, 13.745], [2.488, 2.455, 6.916], [8.942, 10.105, 8.276], [6.124, 3.7, 6.852], [1.508, 7.546, 6.138], [8.492, 1.073, 5.365], [7.053, 6.703, 9.057], [8.787, 0.109, 9.817], [9.318, 6.304, 9.994], [3.309, 4.565, 8.382], [6.03, 0.002, 5.264], [0.724, 1.404, 5.287], [5.236, 1.617, 10.444], [3.607, 3.014, 22.045], [5.357, 4.131, 22.326], [0.11, 5.541, 21.844], [5.35, 5.502, 23.795], [1.952, 4.61, 20.084], [7.019, 0.591, 19.627], [7.166, 5.905, 19.741], [7.11, 1.548, 23.436], [7.108, 0.291, 21.854], [8.911, 9.692, 20.016], [1.856, 0.251, 23.808], [5.378, 3.195, 18.373], [7.104, 8.265, 22.037], [5.349, 9.693, 20.06], [9.555, 1.111, 17.696], [9.549, 9.95, 15.004], [3.583, 0.592, 19.652], [2.121, 3.292, 18.292], [10.497, 5.429, 19.734], [8.369, 6.385, 16.404], [3.595, 5.542, 21.845], [8.657, 3.17, 18.349], [8.861, 4.129, 22.329], [8.854, 5.504, 23.796], [8.742, 1.774, 19.961], [3.259, 9.737, 18.179], [8.862, 0.252, 23.806], [5.358, 0.252, 23.809], [5.355, 9.382, 22.336], [3.763, 5.779, 19.8], [3.604, 0.29, 21.852], [3.74, 4.618, 18.144], [0.11, 3.014, 22.047], [3.601, 6.793, 23.43], [1.858, 4.132, 22.333], [10.42, 0.654, 19.551], [0.109, 0.292, 21.848], [0.103, 8.266, 22.04], [5.361, 2.694, 23.856], [1.85, 7.945, 23.86], [8.842, 6.97, 20.283], [1.643, 3.536, 16.426], [3.69, 2.008, 18.104], [3.608, 1.545, 23.436], [5.468, 3.606, 16.129], [8.89, 8.417, 17.036], [8.77, 4.374, 20.2], [1.86, 2.694, 23.863], [5.355, 7.942, 23.858], [2.099, 9.546, 20.31], [8.03, 1.429, 15.139], [7.102, 6.795, 23.425], [4.749, 8.153, 16.465], [7.1, 5.54, 21.84], [5.338, 8.374, 18.386], [8.855, 9.382, 22.332], [0.109, 1.543, 23.436], [0.644, 9.477, 18.345], [5.297, 4.398, 20.185], [3.506, 8.807, 15.13], [7.111, 3.015, 22.042], [8.851, 7.944, 23.857], [1.9, 7.698, 15.409], [1.708, 1.625, 19.594], [1.853, 9.382, 22.333], [3.603, 8.265, 22.046], [7.279, 0.469, 11.888], [7.625, 3.657, 13.096], [1.854, 5.502, 23.806], [8.858, 2.695, 23.863], [0.111, 3.667, 18.593], [0.103, 6.796, 23.43], [5.74, 1.823, 13.34], [5.119, 5.854, 16.198], [6.068, 2.932, 11.656], [7.108, 3.153, 15.163], [7.129, 6.982, 14.986], [3.954, 5.108, 13.648], [6.168, 7.671, 13.403], [6.834, 9.915, 17.904], [9.62, 8.122, 18.843], [9.749, 1.003, 12.129], [8.389, 4.221, 16.252], [5.372, 1.729, 19.911], [7.01, 1.96, 17.968], [9.512, 6.06, 18.081], [8.398, 10.338, 16.553], [6.869, 7.03, 17.979], [6.437, 9.584, 14.026], [5.424, 6.977, 19.985], [10.014, 6.393, 15.348], [10.01, 1.114, 14.084], [7.043, 4.435, 18.384]]}, "structure_after_r2SCAN": {"cell_angstrom": [10.5, 10.5, 29.0], "elements": "O Si O O O Si Si Si Si O O Si O O O O Si O O O O O O Si O Si O O O O O Si O O O O Si O O Si O O Si O Si Si O O O Si Si Si Si O Si Si O Si O O O Si Si O O O O O O O O O O Hf O O O Hf Hf Hf O O O Hf O O O O Hf Hf Hf Hf O Hf Hf O O O O O Hf Hf O O O Hf Hf Hf O O O O O O O Hf O O O O O O O Hf O O Hf Hf Hf O O Hf O O O O Hf O O O O O O Hf O Ag Sn Sn O Ag Sn O Sn O O O O O Sn O O O O Sn O", "tags": "100111011111110000011000110101110111101010111000010100011101000001110001222211122121211111112122112221212221222211121112211212122111221122112212111111111111111111111", "positions_angstrom": [[3.394, 7.893, 18.577], [4.524, 10.298, 5.8], [1.972, 4.996, 6.346], [3.452, 10.515, 9.865], [2.864, 3.135, 13.968], [6.244, 0.493, 12.942], [3.104, 3.962, 6.916], [0.984, 6.972, 14.568], [5.929, 7.496, 9.841], [0.357, 7.979, 10.727], [0.598, 7.721, 13.174], [3.001, 1.521, 13.627], [4.73, 6.415, 9.582], [6.175, 5.883, 12.882], [4.598, 0.019, 7.438], [3.506, 0.895, 5.137], [0.924, 6.164, 6.812], [7.426, 4.479, 6.193], [9.435, 8.549, 8.51], [4.053, 0.569, 14.428], [1.642, 0.744, 13.988], [1.912, 10.171, 6.742], [0.801, 6.593, 8.381], [9.848, 1.529, 6.144], [8.969, 9.123, 12.02], [9.93, 7.806, 12.094], [3.828, 8.836, 5.576], [8.872, 6.524, 12.456], [4.62, 3.964, 6.249], [1.05, 7.679, 19.07], [1.752, 5.514, 14.188], [10.291, 7.428, 9.324], [3.237, 8.404, 8.095], [5.122, 10.3, 11.969], [6.512, 7.812, 11.299], [0.181, 3.284, 14.073], [4.272, 0.806, 11.016], [7.57, 10.186, 7.394], [7.498, 4.789, 10.849], [2.565, 8.672, 6.62], [3.26, 1.573, 12.0], [9.697, 3.078, 6.551], [7.662, 5.454, 12.432], [4.741, 4.219, 10.79], [4.694, 4.821, 9.275], [2.15, 1.126, 6.02], [9.974, 0.565, 7.458], [9.91, 5.659, 6.428], [6.497, 2.114, 6.78], [1.562, 3.92, 14.634], [7.138, 0.727, 6.21], [8.878, 10.641, 11.397], [8.919, 4.444, 6.899], [8.658, 4.427, 8.518], [4.135, 9.626, 8.723], [8.044, 5.551, 9.469], [5.482, 8.918, 9.249], [2.139, 9.044, 18.661], [6.092, 4.233, 8.396], [4.246, 8.042, 13.616], [2.488, 2.455, 6.916], [8.942, 10.105, 8.276], [6.124, 3.7, 6.852], [1.508, 7.546, 6.138], [8.492, 1.073, 5.365], [7.095, 6.741, 8.946], [8.791, 0.177, 9.781], [9.341, 6.306, 9.964], [3.309, 4.565, 8.382], [6.03, 0.002, 5.264], [0.724, 1.404, 5.287], [5.402, 1.755, 10.309], [3.688, 3.44, 21.81], [5.438, 4.557, 22.091], [0.191, 5.967, 21.609], [5.431, 5.928, 23.56], [2.048, 5.012, 19.862], [7.119, 0.999, 19.396], [7.28, 6.306, 19.519], [7.191, 1.974, 23.2], [7.189, 0.717, 21.619], [8.979, 10.098, 19.795], [1.937, 0.677, 23.572], [5.458, 3.584, 18.159], [7.185, 8.691, 21.802], [5.408, 10.097, 19.808], [9.637, 1.488, 17.462], [9.751, 10.242, 14.858], [3.672, 0.96, 19.399], [2.204, 3.664, 18.086], [10.595, 5.824, 19.527], [8.419, 6.669, 16.245], [3.676, 5.968, 21.609], [8.75, 3.599, 18.113], [8.942, 4.555, 22.094], [8.935, 5.93, 23.561], [8.827, 2.179, 19.726], [3.275, 10.139, 17.87], [8.943, 0.678, 23.571], [5.438, 0.678, 23.574], [5.436, 9.808, 22.101], [3.851, 6.179, 19.571], [3.685, 0.716, 21.617], [3.808, 5.009, 17.908], [0.19, 3.44, 21.812], [3.682, 7.219, 23.195], [1.939, 4.558, 22.098], [10.496, 1.061, 19.334], [0.19, 0.718, 21.613], [0.184, 8.692, 21.804], [5.442, 3.12, 23.62], [1.931, 8.371, 23.624], [8.936, 7.394, 20.098], [1.715, 3.782, 16.211], [3.775, 2.388, 17.89], [3.69, 1.971, 23.2], [5.543, 3.935, 15.947], [8.99, 8.734, 16.805], [8.851, 4.779, 19.978], [1.941, 3.12, 23.628], [5.436, 8.368, 23.622], [2.2, 9.929, 20.06], [8.127, 1.675, 14.929], [7.183, 7.221, 23.19], [4.856, 8.474, 16.269], [7.181, 5.966, 21.605], [5.46, 8.746, 18.174], [8.936, 9.808, 22.097], [0.19, 1.969, 23.201], [0.689, 9.876, 18.142], [5.375, 4.801, 19.952], [3.537, 9.176, 15.059], [7.192, 3.442, 21.807], [8.932, 8.37, 23.621], [1.994, 7.957, 15.352], [1.794, 2.011, 19.371], [1.934, 9.808, 22.098], [3.684, 8.691, 21.81], [7.494, 0.852, 11.915], [7.704, 3.927, 13.084], [1.935, 5.928, 23.571], [8.94, 3.121, 23.627], [0.21, 4.057, 18.389], [0.184, 7.222, 23.194], [5.832, 2.09, 13.263], [5.045, 6.171, 15.976], [6.189, 3.095, 11.548], [7.189, 3.382, 15.07], [7.212, 7.227, 14.8], [3.986, 5.396, 13.365], [6.185, 7.96, 13.288], [6.944, 10.295, 17.684], [9.679, 8.517, 18.635], [10.028, 1.089, 11.972], [8.51, 4.476, 16.07], [5.465, 2.12, 19.675], [7.103, 2.368, 17.73], [9.492, 6.375, 17.939], [8.523, 10.666, 16.344], [6.978, 7.439, 17.771], [6.662, 9.833, 13.958], [5.519, 7.368, 19.756], [10.133, 6.606, 15.293], [10.256, 1.356, 13.921], [7.115, 4.855, 18.136]]}, "run_times": ["melt and quench of 2 cells with the learned potential PET-MAD, 64 runs (165 atoms): 2,189 to 5,012 s each on 4 vCPUs (AMD EPYC, Intel Xeon).", "r²SCAN relaxation, 127 runs (165 atoms): 136 to 1,533 s each on 16 vCPUs (AMD EPYC, Intel Xeon).", "HSE06 single point, 4 runs (165 atoms): 758 to 1,166 s each on 16 vCPUs (Intel Xeon)."]}